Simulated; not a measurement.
{"material": "amorphous Hf₀.₆Al₀.₄O₁.₈ on Ge", "family": "amorphous insulators on silicon, germanium and other cubic channels", "design": {"channel": "Ge", "host": "Hf", "guest": "Al", "share": 0.4, "nitrogen": 0}, "what": "one periodic stack of amorphous Hf₀.₆Al₀.₄O₁.₈ and Ge(001), with two interfaces", "formula": "Al18Hf27Ge88O97", "method": "A stack is periodic, with two abrupt interfaces on Ge(001), and has no native oxide, interlayer, hydrogen or fixed charge. The insulator has just enough extra anions to take the electrons of the faces' cut bonds. The insulator was melted and quenched between the faces by the learned potential PET-MAD, with every mass set to 25 u, under restraints that keep the channel whole, its back bonds free of anions, the anions apart and the film unpolarised. Then r²SCAN relaxed it for up to about eight steps at one k-point, with the channel's inner planes held, and lined up the two sides by the potentials at their atoms. The insulator's edges are medians over 6 cells of the glass alone, which PET-MAD quenched and r²SCAN relaxed. They are from PBE0 with 1/ε∞ of exact exchange, in one snapshot of PET-MAD's zero-point and 300 K vibrations. The channel's edges are HSE06's at r²SCAN's lattice, with the valence edge raised as spin–orbit coupling raises r²SCAN's. The code is our DFT code, but for the channel's lattice and spin–orbit shift and the glass's ε∞, which are VASP's.", "check_against_measurements": {"summary": "This method failed its check, against internal photoemission from one group on 12 channels and photoemission from seven groups on silicon. Between channels, a change in the insulator's conduction edge over the channel's valence edge was 0.68 eV off (root mean square), where 0.5 was allowed and predicting no change gives 0.70. A change of insulator was 0.69 eV off for electrons, against 0.64, and 0.87 for holes, against 0.92. Without silica, both were about twice as far off as predicting no change. Against internal photoemission, the conduction edges of insulators other than silica lay 0.5 eV too low on silicon, on average, and 0.5 eV too high on germanium. Barriers for holes were 0.7 eV too high on average, and Al₂O₃'s and HfO₂'s on silicon 0.9 to 2.3 eV too high. Nine of the alloy channels weren't compared, SiGe among them. The channel's gap, which the barrier for electrons subtracts, is unchecked, as are the density, the permittivity and the bonds.", "properties": {}}, "caveats": ["The potential feels no long-range field, and it sets where the ions near the interface end up, and so the interface's dipole. Melting eight pairs again in r²SCAN moved their mean barriers by up to 0.7 eV, and the standard errors leave that out.", "A stack has a gap if r²SCAN gives it over 0.3 eV at its one k-point. The others are averaged in, and the mean is unsound if they are the majority.", "By our own rule, a cell is partly crystallised if its cations' strongest Bragg peak is over half a perfect crystal's. Glassy ones have 0.15 to 0.4 of it, and some lie between.", "The hybrid's gaps of these glasses can miss those of real films by about 2 eV either way. Silica's is 9.9 eV against a measured 8.9 (Afanas'ev and Stesmans, 2000)."], "against_photoemission": "This very pair wasn't compared. In the check's HfO₂ on Ge, the insulator's conduction edge over the channel's valence edge is 0.52 eV above one group's measured value, and the barrier for holes is within 0.1 eV of what follows from that group's gap of the insulator. This design may miss by another amount.", "this_stack": {"electron_barrier_ev": 2.844, "hole_barrier_ev": 3.125, "r2scan_gap_at_one_k_point_ev": 0.867}, "mean_of_all_stacks": {"electron_barrier_ev": 2.823, "hole_barrier_ev": 3.141, "percent_with_a_gap": 100.0}, "partly_crystallised": false, "strongest_bragg_peak_of_the_cations": 0.213, "mean_atom_of_the_channel_faces": {"bonds_to_insulator_anions": 2.062, "bonds_to_insulator_cations": 0.062, "bonds_along_the_face": 0.0, "share_with_under_four_bonds": 0.0}, "largest_force_left_ev_angstrom": 0.046, "quench_ps": 13.8, "structure_from_learned_potential": {"lattice_angstrom": [[11.361, 0.0, 0.0], [0.0, 11.361, 0.0], [0.0, 0.0, 31.031]], "sites_fractional": [["Ge", 0.9749, 0.0054, 0.4635], ["Ge", 0.2732, 0.2817, 0.4582], ["Ge", 0.0069, 0.5254, 0.4588], ["Ge", 0.2322, 0.7258, 0.4588], ["Ge", 0.5234, 0.0264, 0.4633], ["Ge", 0.7361, 0.2288, 0.4559], ["Ge", 0.4781, 0.4988, 0.453], ["Ge", 0.7724, 0.7923, 0.4554], ["Ge", 0.1184, 0.3772, 0.4142], ["Ge", 0.3799, 0.1307, 0.416], ["Ge", 0.1229, 0.8841, 0.4199], ["Ge", 0.3679, 0.6311, 0.4073], ["Ge", 0.6267, 0.3788, 0.4144], ["Ge", 0.8691, 0.1214, 0.409], ["Ge", 0.6213, 0.8892, 0.412], ["Ge", 0.8749, 0.6377, 0.4125], ["Ge", 0.9993, 0.25, 0.3675], ["Ge", 0.2508, 0.0032, 0.3707], ["Ge", 0.0063, 0.7583, 0.3681], ["Ge", 0.2447, 0.4976, 0.3657], ["Ge", 0.5022, 0.2528, 0.3676], ["Ge", 0.7485, 0.9988, 0.364], ["Ge", 0.5023, 0.7546, 0.3667], ["Ge", 0.7509, 0.5043, 0.3682], ["Ge", 0.125, 0.125, 0.3203], ["Ge", 0.375, 0.375, 0.3203], ["Ge", 0.125, 0.625, 0.3203], ["Ge", 0.375, 0.875, 0.3203], ["Ge", 0.625, 0.125, 0.3203], ["Ge", 0.875, 0.375, 0.3203], ["Ge", 0.625, 0.625, 0.3203], ["Ge", 0.875, 0.875, 0.3203], ["Ge", 0.0, 0.0, 0.2746], ["Ge", 0.25, 0.25, 0.2746], ["Ge", 0.0, 0.5, 0.2746], ["Ge", 0.25, 0.75, 0.2746], ["Ge", 0.5, 0.0, 0.2746], ["Ge", 0.75, 0.25, 0.2746], ["Ge", 0.5, 0.5, 0.2746], ["Ge", 0.75, 0.75, 0.2746], ["Ge", 0.125, 0.375, 0.2288], ["Ge", 0.375, 0.125, 0.2288], ["Ge", 0.125, 0.875, 0.2288], ["Ge", 0.375, 0.625, 0.2288], ["Ge", 0.625, 0.375, 0.2288], ["Ge", 0.875, 0.125, 0.2288], ["Ge", 0.625, 0.875, 0.2288], ["Ge", 0.875, 0.625, 0.2288], ["Ge", 0.0, 0.25, 0.1831], ["Ge", 0.25, 0.0, 0.1831], ["Ge", 0.0, 0.75, 0.1831], ["Ge", 0.25, 0.5, 0.1831], ["Ge", 0.5, 0.25, 0.1831], ["Ge", 0.75, 0.0, 0.1831], ["Ge", 0.5, 0.75, 0.1831], ["Ge", 0.75, 0.5, 0.1831], ["Ge", 0.125, 0.125, 0.1373], ["Ge", 0.375, 0.375, 0.1373], ["Ge", 0.125, 0.625, 0.1373], ["Ge", 0.375, 0.875, 0.1373], ["Ge", 0.625, 0.125, 0.1373], ["Ge", 0.875, 0.375, 0.1373], ["Ge", 0.625, 0.625, 0.1373], ["Ge", 0.875, 0.875, 0.1373], ["Ge", 0.0077, 0.9943, 0.0907], ["Ge", 0.2557, 0.2448, 0.0925], ["Ge", 0.012, 0.4891, 0.0922], ["Ge", 0.2595, 0.7412, 0.0877], ["Ge", 0.5088, 0.9883, 0.0909], ["Ge", 0.7591, 0.2421, 0.0901], ["Ge", 0.5, 0.4978, 0.0899], ["Ge", 0.753, 0.7459, 0.0917], ["Ge", 0.1317, 0.361, 0.0449], ["Ge", 0.3811, 0.1155, 0.0499], ["Ge", 0.1335, 0.8691, 0.0441], ["Ge", 0.3743, 0.6063, 0.0371], ["Ge", 0.6276, 0.3664, 0.0482], ["Ge", 0.8848, 0.1128, 0.0423], ["Ge", 0.6301, 0.8624, 0.0414], ["Ge", 0.8919, 0.6224, 0.0519], ["Ge", 0.0259, 0.2247, 0.9958], ["Ge", 0.2403, 0.02, 0.0024], ["Ge", 0.9971, 0.7494, 0.0014], ["Ge", 0.2745, 0.4433, 0.9933], ["Ge", 0.5261, 0.2158, 0.0069], ["Ge", 0.7876, 0.9587, 0.9994], ["Ge", 0.5275, 0.7112, 0.9929], ["Ge", 0.754, 0.5068, 0.0117], ["O", 0.5516, 0.2944, 0.8725], ["O", 0.2217, 0.4109, 0.7581], ["O", 0.9292, 0.7321, 0.5444], ["O", 0.3092, 0.9823, 0.9536], ["O", 0.3007, 0.0153, 0.6543], ["O", 0.9689, 0.6821, 0.7789], ["O", 0.7436, 0.4407, 0.8824], ["O", 0.9875, 0.2953, 0.9471], ["O", 0.0166, 0.1557, 0.6125], ["O", 0.6295, 0.1341, 0.4801], ["O", 0.1101, 0.8626, 0.7836], ["Hf", 0.1112, 0.1135, 0.5613], ["Hf", 0.9911, 0.3269, 0.6224], ["O", 0.9225, 0.1235, 0.7276], ["O", 0.7792, 0.8949, 0.6855], ["Hf", 0.3595, 0.8356, 0.6467], ["O", 0.3517, 0.8862, 0.7936], ["Hf", 0.8376, 0.1598, 0.7854], ["O", 0.3396, 0.253, 0.6935], ["O", 0.9883, 0.5198, 0.6188], ["O", 0.1451, 0.1294, 0.9766], ["O", 0.3236, 0.2673, 0.8973], ["O", 0.7095, 0.5553, 0.5572], ["O", 0.558, 0.8534, 0.7656], ["O", 0.4867, 0.1967, 0.6267], ["Hf", 0.2682, 0.0808, 0.903], ["O", 0.3826, 0.3376, 0.9807], ["Al", 0.3161, 0.0954, 0.703], ["O", 0.7384, 0.5457, 0.8015], ["O", 0.6329, 0.5064, 0.6797], ["O", 0.1088, 0.1645, 0.8844], ["O", 0.2387, 0.2469, 0.5112], ["Hf", 0.1276, 0.2451, 0.7683], ["Al", 0.9826, 0.8118, 0.8132], ["O", 0.6586, 0.1205, 0.0005], ["O", 0.3259, 0.6393, 0.8551], ["O", 0.4063, 0.4691, 0.6771], ["O", 0.7622, 0.2372, 0.9183], ["O", 0.2041, 0.4539, 0.9425], ["O", 0.1792, 0.5808, 0.6885], ["Hf", 0.3023, 0.5137, 0.8052], ["Al", 0.5047, 0.5831, 0.6963], ["O", 0.8788, 0.4897, 0.7333], ["O", 0.5705, 0.5971, 0.8639], ["O", 0.1911, 0.4339, 0.8452], ["O", 0.8193, 0.6792, 0.9009], ["O", 0.5861, 0.2484, 0.719], ["O", 0.3645, 0.4049, 0.4719], ["O", 0.1312, 0.9413, 0.5599], ["Hf", 0.238, 0.4085, 0.6929], ["O", 0.2986, 0.7286, 0.509], ["Hf", 0.4136, 0.233, 0.8334], ["Al", 0.8095, 0.8526, 0.5463], ["O", 0.3073, 0.6997, 0.6107], ["O", 0.6644, 0.6255, 0.9882], ["O", 0.438, 0.9449, 0.5983], ["Al", 0.4614, 0.3286, 0.9258], ["O", 0.0357, 0.8712, 0.6972], ["O", 0.0185, 0.0974, 0.505], ["Al", 0.6167, 0.6488, 0.5315], ["O", 0.5109, 0.7316, 0.561], ["Hf", 0.8065, 0.5506, 0.6771], ["Hf", 0.146, 0.5967, 0.6229], ["Hf", 0.0307, 0.9952, 0.7421], ["O", 0.4468, 0.4105, 0.8116], ["O", 0.1793, 0.0994, 0.7323], ["Hf", 0.6327, 0.4463, 0.8311], ["Hf", 0.8726, 0.5717, 0.5699], ["Al", 0.9331, 0.3505, 0.7206], ["O", 0.8849, 0.9016, 0.7758], ["O", 0.4488, 0.0363, 0.7198], ["O", 0.8615, 0.9037, 0.4877], ["O", 0.98, 0.4512, 0.8927], ["O", 0.0708, 0.7528, 0.6177], ["Al", 0.0319, 0.833, 0.5722], ["Hf", 0.7304, 0.8679, 0.7445], ["Hf", 0.6673, 0.5683, 0.9204], ["Hf", 0.4026, 0.7741, 0.7455], ["O", 0.5067, 0.578, 0.5011], ["O", 0.0651, 0.3093, 0.5556], ["Al", 0.838, 0.6049, 0.7669], ["O", 0.4779, 0.7392, 0.6811], ["O", 0.8965, 0.8536, 0.9814], ["Hf", 0.9804, 0.6307, 0.8991], ["Al", 0.5638, 0.1132, 0.7445], ["O", 0.8643, 0.3663, 0.6689], ["Al", 0.0537, 0.0408, 0.8531], ["O", 0.8249, 0.1084, 0.8478], ["O", 0.9609, 0.6673, 0.6898], ["O", 0.1951, 0.5407, 0.5632], ["O", 0.5113, 0.1195, 0.7986], ["O", 0.6679, 0.8786, 0.8396], ["O", 0.753, 0.6887, 0.7295], ["Al", 0.4563, 0.6902, 0.882], ["Hf", 0.3631, 0.6199, 0.553], ["O", 0.0292, 0.1015, 0.8012], ["Hf", 0.777, 0.9559, 0.8774], ["O", 0.6793, 0.9111, 0.5623], ["O", 0.2562, 0.2167, 0.8079], ["O", 0.1797, 0.3908, 0.6286], ["O", 0.9481, 0.9203, 0.858], ["Al", 0.3815, 0.0905, 0.6123], ["O", 0.7153, 0.7447, 0.5053], ["O", 0.115, 0.629, 0.4721], ["O", 0.5199, 0.7076, 0.9349], ["O", 0.2426, 0.6774, 0.7777], ["O", 0.4008, 0.0679, 0.8638], ["O", 0.6341, 0.0732, 0.8856], ["Hf", 0.2427, 0.7983, 0.834], ["Al", 0.9269, 0.3407, 0.5301], ["Hf", 0.9022, 0.8117, 0.653], ["O", 0.9009, 0.8978, 0.5936], ["O", 0.9473, 0.4884, 0.5106], ["O", 0.4186, 0.8339, 0.867], ["O", 0.5218, 0.1976, 0.9488], ["O", 0.7165, 0.2801, 0.8132], ["O", 0.0705, 0.7248, 0.8541], ["O", 0.7052, 0.0547, 0.7575], ["Al", 0.6935, 0.211, 0.8655], ["O", 0.3974, 0.4487, 0.5672], ["Al", 0.8556, 0.367, 0.9203], ["O", 0.2661, 0.807, 0.7029], ["Hf", 0.2522, 0.3579, 0.5655], ["O", 0.7553, 0.99, 0.9437], ["O", 0.8628, 0.3772, 0.5795], ["Al", 0.6649, 0.1256, 0.9419], ["Hf", 0.5045, 0.9465, 0.8267], ["Hf", 0.5044, 0.3135, 0.6713], ["O", 0.8335, 0.2739, 0.4951], ["O", 0.9527, 0.3031, 0.7754], ["Hf", 0.1005, 0.719, 0.7276], ["O", 0.4752, 0.9523, 0.5082], ["O", 0.451, 0.6059, 0.75], ["O", 0.0474, 0.6754, 0.9553], ["O", 0.5404, 0.4582, 0.9353], ["Al", 0.532, 0.8909, 0.5563], ["O", 0.2709, 0.1749, 0.5856], ["O", 0.1845, 0.9557, 0.8655], ["O", 0.0786, 0.3193, 0.7029], ["O", 0.8123, 0.6683, 0.6265], ["Hf", 0.1381, 0.3514, 0.8971], ["O", 0.8054, 0.472, 0.9593]]}, "structure_after_r2scan": {"lattice_angstrom": [[11.361, 0.0, 0.0], [0.0, 11.361, 0.0], [0.0, 0.0, 31.031]], "sites_fractional": [["Ge", 0.9736, 0.0071, 0.4602], ["Ge", 0.2683, 0.2805, 0.4582], ["Ge", 0.0044, 0.5321, 0.4562], ["Ge", 0.2301, 0.727, 0.457], ["Ge", 0.5222, 0.0306, 0.4624], ["Ge", 0.7352, 0.2307, 0.4544], ["Ge", 0.4709, 0.496, 0.4537], ["Ge", 0.7715, 0.7933, 0.4536], ["Ge", 0.1143, 0.3774, 0.415], ["Ge", 0.3784, 0.1336, 0.4157], ["Ge", 0.1229, 0.8854, 0.419], ["Ge", 0.3654, 0.629, 0.4071], ["Ge", 0.6237, 0.3811, 0.4153], ["Ge", 0.8657, 0.123, 0.4074], ["Ge", 0.618, 0.8896, 0.4122], ["Ge", 0.8732, 0.6412, 0.4104], ["Ge", 0.9988, 0.25, 0.3664], ["Ge", 0.2514, 0.0039, 0.3695], ["Ge", 0.0075, 0.7595, 0.3668], ["Ge", 0.2427, 0.4954, 0.3654], ["Ge", 0.5024, 0.2538, 0.3672], ["Ge", 0.7464, 0.997, 0.3632], ["Ge", 0.5008, 0.7527, 0.3662], ["Ge", 0.7487, 0.5039, 0.3676], ["Ge", 0.125, 0.125, 0.3203], ["Ge", 0.375, 0.375, 0.3203], ["Ge", 0.125, 0.625, 0.3203], ["Ge", 0.375, 0.875, 0.3203], ["Ge", 0.625, 0.125, 0.3203], ["Ge", 0.875, 0.375, 0.3203], ["Ge", 0.625, 0.625, 0.3203], ["Ge", 0.875, 0.875, 0.3203], ["Ge", 0.0, 0.0, 0.2746], ["Ge", 0.25, 0.25, 0.2746], ["Ge", 0.0, 0.5, 0.2746], ["Ge", 0.25, 0.75, 0.2746], ["Ge", 0.5, 0.0, 0.2746], ["Ge", 0.75, 0.25, 0.2746], ["Ge", 0.5, 0.5, 0.2746], ["Ge", 0.75, 0.75, 0.2746], ["Ge", 0.125, 0.375, 0.2288], ["Ge", 0.375, 0.125, 0.2288], ["Ge", 0.125, 0.875, 0.2288], ["Ge", 0.375, 0.625, 0.2288], ["Ge", 0.625, 0.375, 0.2288], ["Ge", 0.875, 0.125, 0.2288], ["Ge", 0.625, 0.875, 0.2288], ["Ge", 0.875, 0.625, 0.2288], ["Ge", 0.0, 0.25, 0.1831], ["Ge", 0.25, 0.0, 0.1831], ["Ge", 0.0, 0.75, 0.1831], ["Ge", 0.25, 0.5, 0.1831], ["Ge", 0.5, 0.25, 0.1831], ["Ge", 0.75, 0.0, 0.1831], ["Ge", 0.5, 0.75, 0.1831], ["Ge", 0.75, 0.5, 0.1831], ["Ge", 0.125, 0.125, 0.1373], ["Ge", 0.375, 0.375, 0.1373], ["Ge", 0.125, 0.625, 0.1373], ["Ge", 0.375, 0.875, 0.1373], ["Ge", 0.625, 0.125, 0.1373], ["Ge", 0.875, 0.375, 0.1373], ["Ge", 0.625, 0.625, 0.1373], ["Ge", 0.875, 0.875, 0.1373], ["Ge", 0.004, 0.9978, 0.0907], ["Ge", 0.2514, 0.2486, 0.0926], ["Ge", 0.0074, 0.4938, 0.0925], ["Ge", 0.2555, 0.7445, 0.088], ["Ge", 0.5039, 0.9922, 0.0908], ["Ge", 0.7554, 0.2451, 0.0904], ["Ge", 0.4966, 0.5009, 0.0903], ["Ge", 0.7482, 0.7496, 0.0916], ["Ge", 0.1251, 0.3653, 0.0451], ["Ge", 0.3756, 0.1201, 0.0492], ["Ge", 0.1279, 0.8719, 0.0437], ["Ge", 0.3682, 0.609, 0.0372], ["Ge", 0.6218, 0.3692, 0.0482], ["Ge", 0.8787, 0.1167, 0.0425], ["Ge", 0.6238, 0.8676, 0.0409], ["Ge", 0.8853, 0.6252, 0.0511], ["Ge", 0.0182, 0.23, 0.9965], ["Ge", 0.2327, 0.025, 0.0024], ["Ge", 0.9873, 0.7556, 0.0014], ["Ge", 0.2678, 0.4454, 0.994], ["Ge", 0.5191, 0.2214, 0.0062], ["Ge", 0.7779, 0.967, 0.9994], ["Ge", 0.5195, 0.716, 0.9942], ["Ge", 0.7448, 0.5112, 0.012], ["O", 0.5405, 0.2995, 0.8719], ["O", 0.2102, 0.4188, 0.7573], ["O", 0.9307, 0.7402, 0.5436], ["O", 0.2987, 0.9882, 0.9529], ["O", 0.2954, 0.0235, 0.653], ["O", 0.9581, 0.6884, 0.7778], ["O", 0.7313, 0.4481, 0.8822], ["O", 0.9767, 0.3009, 0.9481], ["O", 0.0164, 0.1697, 0.6071], ["O", 0.6307, 0.1353, 0.479], ["O", 0.099, 0.8701, 0.7837], ["Hf", 0.1151, 0.1234, 0.5569], ["Hf", 0.9883, 0.3389, 0.6186], ["O", 0.9112, 0.1226, 0.7267], ["O", 0.7723, 0.8978, 0.6832], ["Hf", 0.3547, 0.8441, 0.6461], ["O", 0.3408, 0.8911, 0.7938], ["Hf", 0.8261, 0.1679, 0.7832], ["O", 0.3306, 0.2613, 0.6931], ["O", 0.9918, 0.5301, 0.6117], ["O", 0.1362, 0.1345, 0.977], ["O", 0.3126, 0.273, 0.8972], ["O", 0.7023, 0.5607, 0.5586], ["O", 0.5487, 0.8611, 0.7651], ["O", 0.485, 0.2025, 0.6285], ["Hf", 0.2561, 0.0862, 0.9025], ["O", 0.3748, 0.3389, 0.9813], ["Al", 0.3063, 0.1041, 0.7018], ["O", 0.7252, 0.5571, 0.8018], ["O", 0.6197, 0.5105, 0.6792], ["O", 0.0966, 0.1711, 0.8842], ["O", 0.2378, 0.238, 0.5111], ["Hf", 0.1166, 0.2517, 0.7665], ["Al", 0.9706, 0.818, 0.8122], ["O", 0.6532, 0.1295, 0.9993], ["O", 0.3141, 0.6464, 0.8551], ["O", 0.3954, 0.4779, 0.6764], ["O", 0.7535, 0.2427, 0.9161], ["O", 0.1951, 0.4568, 0.9435], ["O", 0.1703, 0.5882, 0.6868], ["Hf", 0.2889, 0.5201, 0.8051], ["Al", 0.4932, 0.5904, 0.6959], ["O", 0.8642, 0.4979, 0.7332], ["O", 0.5572, 0.6039, 0.8648], ["O", 0.1782, 0.4428, 0.846], ["O", 0.807, 0.6863, 0.9013], ["O", 0.5734, 0.2582, 0.7205], ["O", 0.3568, 0.4047, 0.4748], ["O", 0.1314, 0.951, 0.5591], ["Hf", 0.2295, 0.4159, 0.6919], ["O", 0.2988, 0.7323, 0.507], ["Hf", 0.402, 0.2391, 0.8329], ["Al", 0.8111, 0.8585, 0.5438], ["O", 0.3068, 0.7082, 0.6094], ["O", 0.654, 0.6285, 0.9888], ["O", 0.4386, 0.9524, 0.5985], ["Al", 0.4507, 0.3319, 0.9253], ["O", 0.0283, 0.8766, 0.6965], ["O", 0.0202, 0.0983, 0.5014], ["Al", 0.6146, 0.6534, 0.5304], ["O", 0.5099, 0.7396, 0.5589], ["Hf", 0.7921, 0.5634, 0.6774], ["Hf", 0.1468, 0.6049, 0.6203], ["Hf", 0.0225, 0.0, 0.7416], ["O", 0.4339, 0.4178, 0.812], ["O", 0.1696, 0.1064, 0.731], ["Hf", 0.6209, 0.4543, 0.8307], ["Hf", 0.8679, 0.5793, 0.5671], ["Al", 0.9262, 0.3655, 0.718], ["O", 0.8724, 0.905, 0.7748], ["O", 0.4364, 0.0433, 0.7203], ["O", 0.8604, 0.9053, 0.4848], ["O", 0.968, 0.457, 0.8932], ["O", 0.0711, 0.7622, 0.6175], ["Al", 0.0325, 0.8423, 0.5717], ["Hf", 0.7204, 0.8766, 0.742], ["Hf", 0.6544, 0.5735, 0.9207], ["Hf", 0.3928, 0.7818, 0.7452], ["O", 0.5041, 0.5799, 0.5006], ["O", 0.066, 0.3241, 0.5512], ["Al", 0.8258, 0.613, 0.7668], ["O", 0.4712, 0.7467, 0.6808], ["O", 0.8852, 0.8594, 0.9827], ["Hf", 0.9673, 0.6374, 0.8984], ["Al", 0.5516, 0.1205, 0.7443], ["O", 0.863, 0.3863, 0.6658], ["Al", 0.0423, 0.0485, 0.8522], ["O", 0.8087, 0.113, 0.8448], ["O", 0.9518, 0.6728, 0.6889], ["O", 0.198, 0.5479, 0.5607], ["O", 0.5021, 0.1255, 0.7988], ["O", 0.6535, 0.8821, 0.841], ["O", 0.7412, 0.6942, 0.7283], ["Al", 0.4436, 0.6974, 0.8828], ["Hf", 0.3635, 0.626, 0.5518], ["O", 0.018, 0.1099, 0.8004], ["Hf", 0.7649, 0.9616, 0.8767], ["O", 0.6789, 0.9145, 0.5584], ["O", 0.2447, 0.2268, 0.8071], ["O", 0.1773, 0.3994, 0.6267], ["O", 0.9361, 0.9288, 0.8566], ["Al", 0.3805, 0.0982, 0.6122], ["O", 0.7197, 0.7408, 0.5035], ["O", 0.114, 0.631, 0.4716], ["O", 0.507, 0.7129, 0.9363], ["O", 0.2302, 0.6835, 0.7773], ["O", 0.3878, 0.0743, 0.8632], ["O", 0.6234, 0.0793, 0.8851], ["Hf", 0.2302, 0.8041, 0.8338], ["Al", 0.9251, 0.3498, 0.5269], ["Hf", 0.8987, 0.8184, 0.6511], ["O", 0.8996, 0.9058, 0.5919], ["O", 0.9373, 0.4979, 0.5072], ["O", 0.4055, 0.841, 0.868], ["O", 0.5133, 0.2022, 0.9482], ["O", 0.7049, 0.2898, 0.812], ["O", 0.0569, 0.7322, 0.8538], ["O", 0.6937, 0.0615, 0.7551], ["Al", 0.682, 0.2162, 0.8635], ["O", 0.3976, 0.4548, 0.5682], ["Al", 0.8443, 0.3729, 0.9199], ["O", 0.2586, 0.8149, 0.702], ["Hf", 0.2527, 0.3646, 0.5641], ["O", 0.7477, 0.9969, 0.9431], ["O", 0.8599, 0.3849, 0.5762], ["Al", 0.6572, 0.1323, 0.9406], ["Hf", 0.492, 0.9519, 0.8269], ["Hf", 0.4978, 0.3237, 0.6714], ["O", 0.8366, 0.2755, 0.4924], ["O", 0.9405, 0.3095, 0.7718], ["Hf", 0.0914, 0.7239, 0.7262], ["O", 0.4708, 0.962, 0.5083], ["O", 0.4396, 0.613, 0.7494], ["O", 0.0342, 0.6834, 0.9542], ["O", 0.5273, 0.4625, 0.9353], ["Al", 0.5303, 0.8985, 0.5555], ["O", 0.2714, 0.1852, 0.5861], ["O", 0.172, 0.9626, 0.865], ["O", 0.0703, 0.3264, 0.7012], ["O", 0.8093, 0.6737, 0.6253], ["Hf", 0.127, 0.3576, 0.8975], ["O", 0.7917, 0.475, 0.9593]]}, "definitions": "The barrier for holes is the channel's valence edge less the insulator's, and that for electrons is the insulator's conduction edge less the channel's. By our own rule, the glass's valence edge passes over one filled level for every 20 anions, which in oxides usually puts it 0.2 to 0.7 eV under the highest, and with nitrogen can put it further. Its conduction edge passes over up to as many empty levels that are spread over fewer than ten atoms.", "run_times": ["r²SCAN and HSE06 on the channel's crystal in our DFT code (8 atoms): 44 s on 16 vCPUs (Intel Xeon).", "melt, quench and vibrations of the glass with PET-MAD, 6 runs (112 atoms): 1,629 to 2,533 s each on 4 vCPUs (AMD EPYC).", "r²SCAN relaxation of the glass in our DFT code, 6 runs (112 atoms): 223 to 724 s each on 16 vCPUs (AMD EPYC, Intel Xeon).", "levels of the glass in our DFT code, once with HSE06 and twice with dielectric-dependent PBE0, 6 runs (112 atoms): 414 to 774 s each on 16 vCPUs (AMD EPYC, Intel Xeon).", "melt and quench of the insulator on the channel with PET-MAD, 10 runs (230 atoms): 593 to 1,357 s each on 16 vCPUs (AMD EPYC, Intel Xeon).", "r²SCAN relaxation of the stack in our DFT code, 10 runs (230 atoms): 301 to 715 s each on 16 vCPUs (AMD EPYC, Intel Xeon)."]}